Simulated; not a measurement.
{"formula": "TaTeO5", "space_group": "P1", "property": "refractive index and optical absorption", "method": {"name": "r²SCAN by independent particles, moved to HSE06's gap, without excitons, local fields, phonons or spin–orbit coupling", "program": "dft", "known_error": "In our tests on 54 crystals with direct gaps over 1.2 eV, it missed the refractive index measured below the gap by 3% on average, while Abbe numbers were about a quarter too high, and absorption near the edge was often only half the measured."}, "notes": ["If p, d or f levels of Te form a band edge, spin–orbit coupling mixes them, which can shrink the spread between polarisations.", "The onsets share the error of HSE06's gap. In our tests on 25 oxides of early transition metals to which it gave 2 to 4 eV, HSE06 missed the measured gap, mostly an edge of absorption, by 0.4 eV on average, and was usually too wide.", "Coordinates of k are in the reciprocal axes of the conventional cell.", "The remaining notes are on the crystal's structure and ground state.", "The gap in r²SCAN is typically 20 to 30% too narrow, by our tests."], "caution": "Some of these results are doubtful; see the notes after them.", "structure": {"cell": {"a": 4.83, "b": 5.51, "c": 7.335, "alpha": 69.7, "beta": 73.77, "gamma": 76.38}, "sites": [["Ta", "1a", 0, 0, 0], ["Ta", "1a", 0.0314, 1.002, 0.5026], ["Te", "1a", 0.4866, 0.5218, 0.7205], ["Te", "1a", 0.5301, 0.506, 0.2197], ["O", "1a", 0.1669, 0.6626, 0.1496], ["O", "1a", 0.1944, 0.8272, 0.7694], ["O", "1a", 0.206, 0.2958, 0.8259], ["O", "1a", 0.3372, 0.2081, 0.3904], ["O", "1a", 0.3469, 0.6736, 0.4727], ["O", "1a", 0.6279, 0.3913, 0.9635], ["O", "1a", 0.6537, 0.8955, 0.0303], ["O", "1a", 0.7609, 0.7517, 0.6135], ["O", "1a", 0.7664, 0.2618, 0.6134], ["O", "1a", 0.9585, 0.0853, 0.2426]], "relaxed_in": "r²SCAN", "starting_structure": "a calculated one from the Alexandria database"}, "values": {"refractive_index_at_long_wavelengths": 2.19, "electronic_permittivity": 4.81, "refractive_index_at_589_nm": 2.27, "refractive_index_at_589_nm_by_polarisation": {"at 37° from a": 2.16, "at 21° from c": 2.27, "at 33° from b": 2.39}, "birefringence_at_long_wavelengths": 0.188, "birefringence_at_589_nm": 0.226, "abbe_number": 20, "onset_of_direct_absorption_at_1_per_μm_eV": 3.48, "onset_above_band_gap_eV": 0.01, "onset_of_direct_absorption_at_10_per_μm_eV": 3.7, "direct_absorption_at_589_nm_per_μm": 0, "efficiency_of_an_ideal_solar_cell_0.5_μm_thick_by_direct_absorption_percent": 1.4}, "ground_state": {"method": "r²SCAN", "program": "dft", "energy_above_hull_meV_per_atom": 64, "magnetic_order": "none"}, "notes_on_the_results": {"notes": ["Every transition is moved up by 0.83 eV, which makes the least direct gap 3.48 eV, as in HSE06. That is also its band gap, to within 0.02 eV.", "The transition across r²SCAN's least direct gap, at a point near k = (0.45, 0.38, 0.66), is allowed: its Kane energy 2|p|²/m is 1.27 eV, as a mean over polarisations.", "Some polarisation reaches 1 per μm at 3.48 eV, and at 3.62 eV all of them do, a spread of 0.15 eV. The first polarisation lies at 15° from b and the last at 34° from a, 87° apart.", "Up to 10 eV, the mean ε₂, smoothed by 0.1 eV, has peaks of 1.8 at 3.9 eV and 7.0 at 7.0 eV.", "Spin–orbit coupling, which is left out, narrows the least direct gap by 0.09 eV, and may move the onsets by as much."]}, "run_times": {"this_property": ["HSE06 single point with band energies (14 atoms, 60 k-points, bands at 10 k-points): 33 s on 16 vCPUs (AMD EPYC).", "r²SCAN single point with independent-particle optics (14 atoms, 100 k-points, 50-point k-mesh for the optics, 109 bands, k·p interpolation between the k-points): 75 s on 4 vCPUs (AMD EPYC).", "r²SCAN single point with independent-particle optics (14 atoms, 100 k-points, 1 k-point for the optics, 32 empty bands): 42 s on 4 vCPUs (AMD EPYC).", "Together these used 17 vCPU-minutes."]}}